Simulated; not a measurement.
{"formula": "C15H17N3O3S", "space_group": "P-1", "property": "orbital make-up of the electronic states", "method": {"name": "r²SCAN+rVV10, with Löwdin's projections of the states", "program": "our DFT code", "known_error": "In our tests on 61 crystals, our DFT code and VASP agreed within 0.05 eV on a centre and 1 point on a share nine times in ten, but another choice of orbitals often changes a share by 10 to 60% of itself, and typically moves a centre by 0.1 eV, or by 0.3 for an early metal's d and 0.7 for a metal's p."}, "notes": ["Our DFT code projects the states on free atoms' orbitals, made orthogonal by Löwdin's method, and our own script averages over energy, so counts and shares are approximate.", "A shell's centre is the mean energy of the middle 80% of its filled states, over all its element's atoms, and its marks are the means around their 10% and 90% points. Its count includes its share of the bonds, so a formally empty shell has one too.", "Energies are from the valence-band top, and states are counted down to −12 eV. A shell may have gaps between its marks, so its centre is a mean and needn't be a level. Weight in a distant band can pull a mark far out, and the centre too.", "The shares of the highest filled and the lowest empty state are means over any states that are degenerate with them. Those within 0.3 eV can differ, since a flatter band nearby can outweigh that state.", "The rest of the states lies in shells that aren't named, such as most elements' outer s, or in no orbital, as between the atoms.", "The remaining notes are on the crystal's structure and ground state.", "In a crystal of molecules, the gap in r²SCAN+rVV10 was typically 35 to 45% narrower than by G₀W₀ in our tests."], "caution": "Some of these results are doubtful; see the notes after them.", "structure": {"cell": {"a": 7.512, "b": 7.816, "c": 13.033, "alpha": 87.01, "beta": 87.03, "gamma": 67.58}, "sites": [["C", "2i", 0.0065, 0.3588, 0.4024], ["C", "2i", 0.0196, 0.7986, 0.3069], ["C", "2i", 0.0478, 0.6926, 0.2198], ["C", "2i", 0.0524, 0.1459, 0.1506], ["C", "2i", 0.0755, 0.6794, 0.6933], ["C", "2i", 0.1146, 0.2841, 0.8378], ["C", "2i", 0.1696, 0.7879, 0.3681], ["C", "2i", 0.2363, 0.5669, 0.1968], ["C", "2i", 0.2972, 0.1653, 0.8107], ["C", "2i", 0.3251, 0.0568, 0.7186], ["C", "2i", 0.3546, 0.6636, 0.3424], ["C", "2i", 0.387, 0.5506, 0.257], ["C", "2i", 0.4424, 0.2788, 0.9546], ["C", "2i", 0.4621, 0.1464, 0.8718], ["C", "2i", 0.4821, 0.7493, 0.4853], ["H", "2i", 0.0879, 0.2307, 0.4452], ["H", "2i", 0.1102, 0.5557, 0.5472], ["H", "2i", 0.1024, 0.432, 0.3828], ["H", "2i", 0.0907, 0.3644, 0.9062], ["H", "2i", 0.1395, 0.8751, 0.4336], ["H", "2i", 0.1599, 0.5498, 0.7336], ["H", "2i", 0.1734, 0.7513, 0.6743], ["H", "2i", 0.1984, 0.9578, 0.0401], ["H", "2i", 0.2185, 0.1564, 0.263], ["H", "2i", 0.2608, 0.4814, 0.1306], ["H", "2i", 0.3284, 0.4135, 0.9396], ["H", "2i", 0.4143, 0.2238, 0.0299], ["H", "2i", 0.3883, 0.7142, 0.542], ["H", "2i", 0.3765, 0.2879, 0.4832], ["H", "2i", 0.4231, 0.8971, 0.4652], ["H", "2i", 0.4239, 0.6981, 0.0414], ["H", "2i", 0.4687, 0.5475, 0.7608], ["O", "2i", 0.1599, 0.0839, 0.6646], ["O", "2i", 0.4722, 0.9478, 0.6806], ["O", "2i", 0.489, 0.3577, 0.6045], ["N", "2i", 0.0798, 0.2074, 0.2395], ["N", "2i", 0.2148, 0.0239, 0.1032], ["N", "2i", 0.3794, 0.9883, 0.1518], ["S", "2i", 0.1652, 0.7896, 0.9015]], "relaxed_in": "r²SCAN+rVV10", "starting_structure": "a measured one from the Crystallography Open Database"}, "values": {"filled_shells": {"C 2p": {"electrons_per_atom": 2.7, "centre_eV": -5.79, "lower_mark_eV": -9.7, "upper_mark_eV": -2.3}, "H 1s": {"electrons_per_atom": 0.7, "centre_eV": -6.21, "lower_mark_eV": -10.7, "upper_mark_eV": -3.5}, "O 2p": {"electrons_per_atom": 4.2, "centre_eV": -4.95, "lower_mark_eV": -8.4, "upper_mark_eV": -1.7}, "N 2p": {"electrons_per_atom": 3.5, "centre_eV": -5.77, "lower_mark_eV": -10.7, "upper_mark_eV": -1.0}, "S 3p": {"electrons_per_atom": 4.4, "centre_eV": -1.61, "lower_mark_eV": -5.1, "upper_mark_eV": -0.4}}, "shares_within_0.3_eV_of_the_valence_band_top_percent": {"C 2p": 43, "N 2p": 26, "S 3p": 19, "O 2p": 9, "H 1s": 1, "the rest": 1}, "shares_within_0.3_eV_of_the_conduction_band_bottom_percent": {"C 2p": 71, "N 2p": 12, "O 2p": 10, "S 3p": 3, "H 1s": 1, "the rest": 3}, "shares_of_the_highest_filled_state_percent": {"C 2p": 39, "N 2p": 26, "S 3p": 25, "O 2p": 8, "H 1s": 1, "the rest": 1}, "shares_of_the_lowest_empty_state_percent": {"C 2p": 71, "N 2p": 11, "O 2p": 10, "S 3p": 5, "H 1s": 1, "the rest": 3}}, "ground_state": {"method": "r²SCAN+rVV10", "program": "our DFT code", "energy_above_hull_meV_per_atom": 220, "magnetic_order": "none"}, "notes_on_the_results": {"notes": ["What a shell has below the lowest energy that is counted, as in the 2s bands of N, O and F, is left out, so its count can be short. That limit may run through a band here, so the marks and centres of H 1s and N 2p may depend on it.", "The remaining notes are on the crystal's structure and ground state.", "Its volume ends 7% smaller than in the measured structure from which it began. The calculation leaves out thermal and zero-point expansion."]}, "run_times": {"this_property": ["Our DFT code, r²SCAN+rVV10 single point with density of states (78 atoms, 48 k-points, 320-point k-mesh for the density of states): 3.1 min on 16 vCPUs (AMD EPYC)."]}}